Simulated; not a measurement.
{"title": "Mo dissolved in Rh", "series": ["Guests in Rh, on the host's site", "Mo in elemental metals, on the host's site"], "method": "Plane-wave PAW DFT in our DFT code, in a neutral periodic cell of the ideal crystal, of fixed size, at 0 K, with no zero-point energy or spin–orbit coupling. The learned potential PET-OMat-S 1.0 proposed starting structures, and gives none of the values. r²SCAN relaxed them with quicker settings: a 2×2×2 k-mesh, a smearing of 0.2 eV, coarser grids, larger cores for a host's late metals, and plane waves that fade out around 390 eV. r²SCAN's energies are single points at those structures, on a 6×6×6 mesh (interpolated from a coarser one) with that cutoff at 450 eV and a search for lower electronic and magnetic states, and are extrapolated from a smearing of 0.1 eV to none. PBEsol, RPBE and optB86b-vdW gave single points on the coarse mesh, with spin only where r²SCAN has moments and with those structures stretched to each one's own lattice, and take r²SCAN's correction for the mesh.", "definitions": "A solution energy is that of putting one guest atom in the crystal, and is positive where that costs energy. The guest comes from body-centred cubic Mo. A removed host atom joins the host. A relaxation volume is by how much the defect would swell a free crystal, from the cell's pressure. The strain energy is roughly what that swelling would take off the solution energy, and hasn't been taken off. A route's highest saddle includes the making of any vacancy, and so is its activation energy in equilibrium, along its easiest direction. Routes and sites that aren't listed aren't compared, and may be lower.", "known_errors": "These solution energies haven't been checked against measurements. In metals, solutes' activation energies by vacancies were on average 6% off the measured ones, and their differences 74%. That misses our mark for the differences. In tests, a final mesh 1.6 times as dense moved 9 solution energies by 0.03 eV on average (0.9% of their size, and 0.06 eV at most). Cells of twice the size moved 15 solution energies by 0.05 eV on average (1.4% of their size, and 0.19 eV at most). VASP in our DFT code's place moved 9 solution energies by 0.01 eV on average (0.3% of their size, and 0.03 eV at most).", "doubts": ["Some of these results are doubtful; see the notes after them."], "host": {"name": "Rh", "structure": "face-centred cubic", "space_group": "Fm-3m (225)", "r²SCAN lattice constants, Å": [3.801, 3.801, 3.801], "r²SCAN bulk modulus, GPa": 280, "supercell": "108 sites, at least 11.4 Å from their images"}, "sites": {"on the Rh site": {"solution energy, eV": {"r²SCAN": -1.02, "PBEsol": -0.98, "RPBE": -0.94, "optB86b-vdW": -0.99}, "agreement": "r²SCAN, PBEsol, RPBE and optB86b-vdW put it from -1.02 to -0.94 eV, a spread of 8% of r²SCAN's value.", "in r²SCAN": {"guest's nearest atoms' distances, Å": {"Rh": [2.67, 2.67, 2.67, 2.67, 2.67, 2.67, 2.67, 2.67, 2.67, 2.67, 2.67, 2.67]}, "guest's Bader charge, e": 1.09, "guest's Bader volume, Å³": 12.0, "guest's moment, μB": 0.0, "relaxation volume, Å³": 1.5, "those distances in the perfect crystal, Å": {"Rh": [2.69, 2.69, 2.69, 2.69, 2.69, 2.69, 2.69, 2.69, 2.69, 2.69, 2.69, 2.69]}, "guest's distance from the site, Å": 0.0, "largest move of a host atom, Å": 0.03, "strain energy of the fixed cell, eV": 0.0, "atoms around the guest (x y z from it, Å)": "Rh -1.89 0.00 1.89; Rh -1.89 -1.89 0.00; Rh 0.00 -1.89 1.89; Rh 0.00 1.89 1.89; Rh -1.89 1.89 0.00; Rh 1.89 0.00 1.89; Rh -1.89 0.00 -1.89; Rh 1.89 -1.89 0.00; Rh 0.00 -1.89 -1.89; Rh 0.00 1.89 -1.89; Rh 1.89 0.00 -1.89; Rh 1.89 1.89 0.00"}}}, "compared": {"each route's highest saddle over the guest on its lowest site, eV": {"by vacancies": {"r²SCAN": 3.94, "PBEsol": 4.33, "RPBE": 3.67, "optB86b-vdW": 4.09}}}, "notes_on_the_results": {"doubts": ["The route by vacancies has doubts, which its own record lists."]}, "run_times": ["r²SCAN relaxation of the perfect supercell, in our DFT code (108 atoms): 53 s on 16 vCPUs (AMD EPYC).", "r²SCAN single points at the full cutoff, on the fine mesh with a search for lower electronic states, and on the coarse mesh, in our DFT code, 2 runs (108 atoms): 690 to 1,046 s each on 16 vCPUs (AMD EPYC).", "single points in PBEsol, RPBE, optB86b-vdW, in our DFT code, 2 runs (108 atoms): 174 to 281 s each on 8 vCPUs (AMD EPYC).", "relaxations of a reference crystal or molecule in each functional, in our DFT code, 4 runs (1 atoms): 5 to 12 s each on 8 vCPUs (AMD EPYC).", "a search for single sites' forms with the learned potential PET-OMat-S 1.0, which only proposes structures (108 atoms): 52 s on 4 vCPUs (AMD EPYC).", "r²SCAN relaxations of one site, in our DFT code (108 atoms): 259 s on 8 vCPUs (AMD EPYC)."]}